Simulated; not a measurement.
{"formula": "Ce2TaS6", "space_group": "P2_1/c", "property": "electric field gradients and quadrupole couplings", "method": {"name": "r²SCAN", "program": "dft", "known_error": "In our tests on 74 crystals, none a known magnet or with a U, 83 quadrupole couplings lay typically 10% from the measured ones, but small ones can be far off, and in four salts with nearly degenerate d orbitals Fe's Mössbauer splittings were mostly 1.6 to 3 times too large."}, "notes": ["The gradients are for atoms at rest. Vzz is the tensor's principal value of largest size. A coupling is the size of eQVzz/h, for the isotope's tabulated quadrupole moment Q (Stone, IAEA, INDC(NDS)-0833, 2021). A site's number counts its element's sites in the structure's order.", "Spin–orbit coupling is left out, which can move the gradients at and beside Ce and Ta. In our tests it moved some heavy elements' by next to nothing, and Bi's in Bi₂Se₃ by over half.", "The gradients are those of the magnetic state, whose order, uneven filling of the orbitals or slight distortion can give a site a gradient or an asymmetry that the structure's symmetry forbids. Where it makes a site's atoms differ, the largest is given. An NQR line leaves out the hyperfine field of that order, which would split it.", "The remaining notes are on the crystal's structure and ground state.", "r²SCAN leaves the 4f electron of trivalent Ce at the Fermi level, which can make an insulator a metal. A partly filled 4f shell has several states in r²SCAN, and a calculation can end in one that is up to 0.1 eV per atom above the lowest.", "r²SCAN can give a metal moments that are too large, or that the real one lacks, and can choose the wrong order."], "caution": "Some of these results are doubtful; see the notes after them.", "values": {"sites": {"Ce": {"Vzz_1e21_V_per_m2": null}, "Ta": {"Vzz_1e21_V_per_m2": 9.88, "asymmetry": 0.41, "isotope": "181Ta", "quadrupole_coupling_size_MHz": 757, "highest_NQR_line_MHz": 160}, "S1": {"Vzz_1e21_V_per_m2": 1.55, "asymmetry": 0.45, "Vzz_axis": "at 60° to its shortest bond (to Ta)", "isotope": "33S", "quadrupole_coupling_size_MHz": 2.61, "highest_NQR_line_MHz": 1.35}, "S2": {"Vzz_1e21_V_per_m2": -3.69, "asymmetry": 0.29, "Vzz_axis": "at 74° to its shortest bond (to Ta)", "isotope": "33S", "quadrupole_coupling_size_MHz": 6.2, "highest_NQR_line_MHz": 3.14}, "S3": {"Vzz_1e21_V_per_m2": 2.03, "asymmetry": 0.53, "Vzz_axis": "at 70° to its shortest bond (to Ta)", "isotope": "33S", "quadrupole_coupling_size_MHz": 3.41, "highest_NQR_line_MHz": 1.78}}}, "structure": {"cell": {"a": 6.257, "b": 7.313, "c": 10.683, "beta": 124.31}, "sites": [["Ce", "4e", 0.2841, 0.1141, 0.7491], ["Ta", "2a", 0, 0, 0], ["S", "4e", 0.1399, 0.0335, 0.2617], ["S", "4e", 0.211, 0.7006, 0.0587], ["S", "4e", 0.3843, 0.1652, 0.0576]], "relaxed_in": "r²SCAN", "starting_structure": "a calculated one from the Alexandria database"}, "ground_state": {"method": "r²SCAN", "program": "dft", "energy_above_hull_meV_per_atom": 7, "magnetic_order": "ferromagnetic", "kind_of_order_is_decided_in_this_method": false}, "notes_on_the_results": {"notes": ["In 10²¹ V/m², Vzz comes out as −9.67 (asymmetry 0.68) at Ce. That isn't given as a value, since the f shell may be partly filled, and this calculation can't be relied on for which of its orbitals are filled.", "By Löwdin's projections, S1's p orbital along the axis of Vzz holds 1.48 electrons, and the two across it 1.54 each on average; S2's p orbital along the axis of Vzz holds 1.60 electrons, and the two across it 1.51 each on average; S3's p orbital along the axis of Vzz holds 1.49 electrons, and the two across it 1.53 each on average. These counts move charge from anions to cations, so they compare only between sites with like neighbours, and to about 0.03 electron. In our tests an imbalance of under 0.2 electron followed the gradient poorly.", "At Ta, a coarser mesh of k-points may change the gradient by up to a quarter, or by 0.04 × 10²¹ V/m² where it is small.", "The remaining notes are on the crystal's structure and ground state.", "The magnetic order is undecided, since the lowest states are too close to rank with confidence."]}, "run_times": {"this_property": ["r²SCAN single point with electric field gradients, 2 runs (18 atoms, spin-polarised): 2.1 min (240 k-points) and 4.1 min (480 k-points) on 16 vCPUs (AMD EPYC).", "r²SCAN single point (18 atoms, 240 k-points, spin-polarised): 2.1 min on 16 vCPUs (AMD EPYC).", "Together these used 2.2 vCPU-hours."]}}